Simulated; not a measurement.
{"formula": "PrIrIn5", "space_group": "P4/mmm", "property": "Mössbauer parameters", "of": {"nucleus": "193Ir"}, "method": {"name": "r²SCAN", "program": "our DFT code", "known_error": "These runs use's own PAW data, which differ from the ground state's."}, "notes": ["Spin–orbit coupling is left out, which can move the gradients at and beside Ir and In. In our tests it moved some heavy elements' by next to nothing, and Bi's in Bi₂Se₃ by over half.", "The remaining notes are on the crystal's structure and ground state.", "Pr is calculated as trivalent, with its 4f electrons held in the core, so their moment and levels are left out. Its PAW file is pslibrary's, regenerated with an added f projector that was set by agreement with VASP.", "The ground state's values with spin–orbit coupling are our DFT code's without it, plus the changes that VASP finds in r²SCAN, since our DFT code can't add it with our PAW files that hold 4f electrons in the core."], "structure": {"cell": {"a": 4.684, "c": 7.581}, "sites": [["Pr", "1a", 0, 0, 0], ["Ir", "1b", 0, 0, 0.5], ["In", "1c", 0.5, 0.5, 0], ["In", "4i", 0, 0.5, 0.3058]], "relaxed_in": "r²SCAN", "starting_structure": "a calculated one from the Materials Project"}, "values": {"sites": {"Ir": {"isomer_shift_mm_per_s": -0.78, "quadrupole_splitting_mm_per_s": 0.38, "Vzz_1e21_V_per_m2": 2.5, "asymmetry": 0, "Vzz_axis": "along c"}}}, "ground_state": {"method": "r²SCAN", "program": "our DFT code", "energy_above_hull_meV_per_atom": 0, "magnetic_order_without_4f_moments": "none"}, "notes_on_the_results": {"notes": ["The parameters are for atoms at rest. Velocities are for the γ ray of 73 keV. The splitting has the sign of eQVzz, for the ground level's tabulated quadrupole moment Q of +751 mb (Stone, IAEA, INDC(NDS)-0833, 2021).", "At Ir, a coarser mesh of k-points changes the quadrupole splitting by 0.03 mm/s.", "By Löwdin's projections in our DFT code, Ir's d orbitals hold 8.23 electrons, and dxy + dx²−y² − (dxz + dyz)/2 − dz² is −0.02, with z along the axis of Vzz. These counts move charge from anions to cations, so they compare only between sites with like neighbours, and to about 0.03 electron. A positive imbalance makes Vzz more positive, but uneven p orbitals, which aren't counted, often outweigh it.", "The isomer shift is against Ir metal, from the density at the nucleus by a straight line that is fitted to the measured shifts of 7 sites. So few sites make the known error itself unsure, and five of them are complex ions, which we calculated in salts of our own choice. Any hyperfine field from the 4f moments of Pr is left out."]}, "run_times": {"this_property": ["Our DFT code, r²SCAN single point with electric field gradients (7 atoms, 2,366 k-points): 32 s on 4 vCPUs (Intel Xeon).", "Our DFT code, r²SCAN single point with electric field gradients on a coarser k-mesh as a check (7 atoms, 1,210 k-points): 29 s on 4 vCPUs (Intel Xeon).", "Our DFT code, r²SCAN single point (7 atoms, 512 k-points): 16 s on 4 vCPUs (AMD EPYC).", "Together these used 5.1 vCPU-minutes."]}}